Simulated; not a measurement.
{"formula": "MnCu5", "space_group": "Cmmm", "property": "relaxed structure and formation energy", "method": {"name": "r²SCAN", "program": "dft", "known_error": "On magnetic metals in our tests, it missed measured formation enthalpies by 0.08 eV per atom and volumes by 2% on average. Its competing phases and elements may have used any of our builds. Put on one zero, their energies agreed within 0.13 meV per atom in nine of ten, but about one magnetic run in fifty ended in another state."}, "notes": ["A learned potential took the relaxation's first steps, and DFT finished it. No distortion of lower symmetry was looked for, except any that an order of spins or orbitals brings, so the crystal may be unstable against one.", "The hull is built from a list of measured and predicted phases of these elements, in the same method. Most of those were relaxed by a learned potential and then loosely by DFT, which in a few left the potential's cell as it was.", "In our tests the cohesive energies of 22 transition metals missed by 0.4 eV per atom on average, and a compound carries its elements' errors in proportion.", "The states at the Fermi level are averaged over about 0.1 eV.", "A label such as Cu1 counts that element's sites, in the structure's order.", "The formation energy is relative to antiferromagnetic δ-Mn (lower in r²SCAN than its usual form) and fcc Cu.", "A non-collinear magnetic order, of which none was calculated, may be lower.", "r²SCAN can give a metal moments that are too large, or that the real one lacks, and can choose the wrong order."], "structure": {"cell": {"a": 3.653, "b": 10.893, "c": 3.624}, "sites": [["Mn", "2a", 0, 0, 0], ["Cu", "2c", 0.5, 0, 0.5], ["Cu", "4i", 0, 0.3315, 0], ["Cu", "4j", 0, 0.1695, 0.5]], "relaxed_in": "r²SCAN", "before_relaxation": {"source": "a calculated one from the Alexandria database", "space_group": "Cmmm", "cell": {"a": 3.705, "b": 11.01, "c": 3.636}, "sites": [["Mn", "2a", 0, 0, 0], ["Cu", "2c", 0.5, 0, 0.5], ["Cu", "4i", 0, 0.3325, 0], ["Cu", "4j", 0, 0.1682, 0.5]]}}, "values": {"formation_energy_eV_per_atom": -0.005, "energy_above_hull_meV_per_atom": 25, "cohesive_energy_eV_per_atom": 3.79, "band_gap_eV": 0.0, "states_at_fermi_level_per_eV_per_atom": 0.34, "unenhanced_sommerfeld_coefficient_mJ_per_K2_per_mol_of_atoms": 0.8, "density_g_per_cm3": 8.58, "volume_Å3_per_atom": 12.02, "magnetic_order": "ferromagnetic", "kind_of_order_is_decided_in_this_method": true, "net_moment_μB_per_formula_unit": 4.13, "dimensions_of_bonding": 3, "is_polar": false, "nearest_neighbours_Å": {"Cu–Cu": 2.53, "Mn–Cu": 2.57}, "neighbours": {"Mn": "12 Cu (4 at 2.57 and 8 at 2.59 Å) [cuboctahedron]", "Cu1": "4 Mn at 2.57 Å and 8 Cu (4 at 2.58 and 4 at 2.60 Å) [cuboctahedron]", "Cu2": "10 Cu at 2.53 to 2.58 Å and 2 Mn at 2.59 Å [cuboctahedron]", "Cu3": "10 Cu (4 at 2.53, 4 at 2.57 and 2 at 2.60 Å) and 2 Mn at 2.59 Å [cuboctahedron]"}, "shortest_distances_of_other_pairs_Å": {"Mn–Mn": 3.62}, "lowest_mixture_of_other_formulas": [{"formula": "MnCu4", "space_group": "I4/m", "share_of_atoms": 0.833, "formation_energy_eV_per_atom": -0.036, "structure_is_by_analogy": true}, {"formula": "Cu", "share_of_atoms": 0.167}], "energy_above_that_mixture_meV_per_atom": 25}, "notes_on_the_results": {"notes": ["Another structure of this formula, one from Alexandria in space group C2/m, lies 1 meV per atom above the crystal, which counts as a tie, and has nearly the same volume."]}, "run_times": {"relaxation_and_ground_state": ["The learned potential PET-OMat, first guess at the structure, which DFT may not use (6 atoms): 9 s on 4 vCPUs (AMD EPYC).", "r²SCAN single point, 9 runs (spin-polarised): from 9 s (6 atoms, 144 k-points) to 58 s (6 atoms, 1,200 k-points) on 4 vCPUs (Intel Xeon), summing to 4.8 min.", "r²SCAN single point, 6 runs (spin-polarised): from 15 s (6 atoms, 1,536 k-points) to 91 s (24 atoms, 384 k-points) on 16 vCPUs, summing to 3.0 min.", "r²SCAN relaxation, 7 runs (spin-polarised): from 13 s (6 atoms, 540 k-points, 5 steps) to 1.8 min (24 atoms, 180 k-points, 6 steps) on 16 vCPUs, summing to 5.9 min.", "r²SCAN relaxation, 2 runs (24 atoms, spin-polarised): 14 min (180 k-points, 8 steps) and 31 min (300 k-points, 7 steps) on 32 vCPUs (Intel Xeon).", "r²SCAN single point, 2 runs (24 atoms, 300 k-points, spin-polarised): 4.7 to 4.9 min each on 32 vCPUs (Intel Xeon).", "r²SCAN single point with band energies (6 atoms, 1,536 k-points, bands at 485 k-points, spin-polarised): 31 s on 16 vCPUs (Intel Xeon).", "Together these used 32 vCPU-hours."]}}